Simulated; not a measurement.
{"formula": "LiSrAlSb2", "space_group": "P3m1", "property": "electric field gradients and quadrupole couplings", "method": {"name": "r²SCAN+rVV10", "program": "dft", "known_error": "In our tests on 74 crystals, 83 quadrupole couplings of various elements lay typically 10% from the measured ones, and within 25% four times in five, though small ones can be far off."}, "notes": ["The gradients are for atoms at rest. Vzz is the tensor's principal value of largest size. A coupling is the size of eQVzz/h, for the isotope's tabulated quadrupole moment Q (Stone, IAEA, INDC(NDS)-0833, 2021). A site's number counts its element's sites in the structure's order.", "Spin–orbit coupling is left out, which can move the gradients at and beside Sb. In our tests it moved some heavy elements' by next to nothing, and Bi's in Bi₂Se₃ by over half.", "The remaining notes are on the crystal's structure and ground state.", "The ground state's two gaps alone don't show whether spin–orbit coupling has inverted the bands.", "With spin–orbit coupling a gap in r²SCAN+rVV10 is usually too narrow, unless the bands are inverted, so it needn't be nearer the real one than the gap without."], "caution": "The crystal's structure or ground state is in some doubt; see the notes after the results.", "structure": {"cell": {"a": 4.538, "c": 7.779}, "sites": [["Li", "1a", 0, 0, 0], ["Sr", "1b", "1/3", "2/3", 0.3409], ["Al", "1c", "2/3", "1/3", 0.7644], ["Sb", "1a", 0, 0, 0.6301], ["Sb", "1c", "2/3", "1/3", 0.0984]], "relaxed_in": "r²SCAN+rVV10", "starting_structure": "a calculated one from the Materials Project"}, "values": {"sites": {"Li": {"Vzz_1e21_V_per_m2": 0.083, "asymmetry": 0.0, "isotope": "7Li", "quadrupole_coupling_size_MHz": 0.081, "highest_NQR_line_MHz": 0.04}, "Sr": {"Vzz_1e21_V_per_m2": -0.26, "asymmetry": 0.0, "isotope": "87Sr", "quadrupole_coupling_size_MHz": 1.89, "highest_NQR_line_MHz": 0.315}, "Al": {"Vzz_1e21_V_per_m2": -1.72, "asymmetry": 0.0, "isotope": "27Al", "quadrupole_coupling_size_MHz": 6.1, "highest_NQR_line_MHz": 1.83}, "Sb1": {"Vzz_1e21_V_per_m2": -16.7, "asymmetry": 0.0, "Vzz_axis": "along c (towards a neighbouring Li)", "isotope": "121Sb", "quadrupole_coupling_size_MHz": 219, "highest_NQR_line_MHz": 65.6}, "Sb2": {"Vzz_1e21_V_per_m2": 22.4, "asymmetry": 0.0, "Vzz_axis": "along c (towards a neighbouring Al)", "isotope": "121Sb", "quadrupole_coupling_size_MHz": 295, "highest_NQR_line_MHz": 88.4}}}, "ground_state": {"method": "r²SCAN+rVV10", "program": "dft", "energy_above_hull_meV_per_atom": 41, "magnetic_order": "none"}, "notes_on_the_results": {"notes": ["By Löwdin's projections, Sb1's p orbital along the axis of Vzz holds 1.44 electrons, and the two across it 1.20 each on average; Sb2's p orbital along the axis of Vzz holds 1.19 electrons, and the two across it 1.51 each on average. These counts move charge from anions to cations, so they compare only between sites with like neighbours, and to about 0.03 electron. In our tests such counts followed large changes of a gradient, but not always those of about 10%.", "The remaining notes are on the crystal's structure and ground state.", "The crystal lies 41 meV per atom above another structure of this formula, one from our own calculations in space group P2/m.", "In r²SCAN+rVV10, a gap as narrow as this crystal's is often half the real one, or less."]}, "run_times": {"this_property": ["r²SCAN+rVV10 single point with electric field gradients (5 atoms, 320 k-points): 17 s on 4 vCPUs (Intel Xeon).", "r²SCAN+rVV10 single point (5 atoms, 320 k-points): 21 s on 4 vCPUs (Intel Xeon).", "Together these used 2.5 vCPU-minutes."]}}